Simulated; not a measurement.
{"property": "core-level binding energies and their shifts (XPS)", "surface": "bare monoclinic ZrO₂(-111)", "species": "ClF3 (chlorine trifluoride), after a reaction on the surface. It is split into ClF (bonded to the surface's O and Zr) and 2 × F (bonded to the surface's Zr). Within the adsorbate 2 Cl–F bonds opened. Within the slab 2 Zr–O bonds opened and 1 Zr–O bond formed.", "structure_from": "r²SCAN+rVV10 in our DFT code relaxed it, after a search with a learned potential. That search was for the whole adsorbate and met this product on the way, so other products may lie lower, and the barrier to it wasn't calculated. In that functional it lies at -4.23 eV from the clean slab and the free adsorbate.", "series": ["Core levels of the products of the adsorption of fluorinating gases on bare monoclinic ZrO₂(-111), changing the gas", "Core levels of the products of the adsorption of the compounds MF3 on bare monoclinic ZrO₂(-111), changing the central atom M", "Core levels of the products of the adsorption of ClF3 on bare oxides, changing the oxide", "Core levels of the products of the adsorption of ClF3 on monoclinic ZrO₂(-111), changing how the surface is ended"], "slab": "The slab was cut from the bulk crystal, with 3 trilayers, of which the lowest is held. Its back is bare and relaxed. Here its cell has 72 O, 36 Zr, Cl and 3 F in all, on 1.33 nm², which makes 0.75 of the added species per nm².", "definition": "A binding energy is the energy that takes one electron out of that atom's core shell, with the other electrons relaxed and the nuclei held, as in the main line of an X-ray photoelectron spectrum (XPS). It counts from the clean face's vacuum level, with the substrate's own lines held where they are on the clean face, as spectra are aligned in practice. A measured spectrum counts from the sample's Fermi level, and so lies several eV lower, so it's the distances between the lines here, the substrate's included, that compare with one. A shift is this line less the other, so that a positive one is a higher binding energy. Its initial-state part is the change in the depth of the shell's Kohn–Sham level without a hole, and its final-state part is the rest, which is negative where the hole is better screened. Satellites, multiplets and vibrations are left out.", "method": "Plane-wave PAW DFT in VASP 6.6.1, in r²SCAN, HSE06 and PBEsol, all on that one structure, with a cutoff of 450 eV, real-space projectors, Gaussian smearing of 0.05 eV, the Γ point, and the Coulomb kernel cut off across the vacuum. The PAW files are O, Zr_sv, Cl_GW and F. Each energy is the difference of two self-consistent total energies, with and without the hole (ΔSCF). The hole is spherical and has no spin, and the rest of the core is frozen. The runs have no spin. The electron leaves the slab. Our own classical correction turns the thin slab, with a hole in every cell, into a thick solid with one hole. It treats the hole as a charge in a layered dielectric (after Komsa and Pasquarello, Phys. Rev. Lett. 110, 095505, 2013), whose permittivity is the slab's own answer to a field in r²SCAN. With a hole the bands' fillings are held, with few or no empty bands, so VASP's warnings of too few bands and of their order are expected. The energy is minimised until a step gains under 3 meV, or for at most 16 steps (twice, if those still gain over 30), in PBEsol from the ground state's orbitals, and then in each other functional from the last one's. That aims at the state which grows out of the ground state, though where the hole pulls an empty level down, electrons can drift into it. Charges are Bader's, from critic2, and count the hole's own. They're only a rough guide to a shift, since a hole makes its atom's basin swell, and the border between two atoms of one element moves easily. So a species' gain of Bader electrons overstates what the hole draws from the slab, most of all where its atom is bonded to the surface. A bond here is a distance within about 0.4 Å of the sum of two covalent radii.", "scale": "The calculation gives only differences, so each functional is made to match one measured line of each element, which no shift depends on: Cl 2p3/2 at 207.39 eV in HCl gas (as given by Beach, 1985); F 1s at 694.31 eV in HF gas (as given by Beach, 1985); Zr 3d5/2 at 178.8 eV from the Fermi level in zirconium (as given by the X-Ray Data Booklet), with HSE06 made to match r²SCAN on ZrCl4 gas instead; O 1s at 539.9 eV in H2O gas (as given by Ozaki et al., 2016). ", "known_errors": "Our lab check was on OH, water and small molecules on oxides, half of them on TiO₂. r²SCAN missed 14 measured shifts between two lines of one element in one sample by 0.30 eV on average, or 11% of their mean size (HSE06 by 0.31 eV and PBEsol by 0.29 eV), and by 1.1 at most, and had the right sign in 14 of the 14 of 0.2 eV or more. It missed 4 distances between lines of unlike elements by 0.34 eV on average, or 0.16% (HSE06 by 0.26 eV and PBEsol by 0.53 eV), and by 0.5 at most. That met our own marks. It had no case like this one, with such a species on this sort of substrate, so these values' errors may be larger. A transition metal's own line in a compound is less sure: r²SCAN missed 6 measured shifts of Ti, Cr, Fe and Co between gases by 0.45 eV on average, or 18% (HSE06 by 0.30 eV). The scale of Zr is set in a metallic crystal, and carries over to other materials less well. On such scales r²SCAN's binding energies of gases were off from measurements by -0.1 to +0.1 eV for Sn, -1.2 to -0.3 eV for Ti, -1.1 to -0.3 eV for Cr, +0.3 to +0.4 eV for Fe and +0.2 to +0.9 eV for Co (at most 0.3%), and no other element was tested. A distance between such a line and another element's has that error too, and shifts between like compounds should be surer. On the molecules by which we chose the PAW files, r²SCAN's shifts differed on average from those of all-electron PySCF, whose whole core relaxes, by 0.09 eV for Cl (3%; 7 molecules; 0.03 eV in the final-state part alone), 0.03 eV for F (3%; 8 molecules; 0.01 eV in the final-state part alone), 0.05 eV for Zr (2%; 4 molecules; 0.05 eV in the final-state part alone) and 0.03 eV for O (2%; 8 molecules; 0.05 eV in the final-state part alone). In tests on a few insulators and semiconductors, a line moved by 0.03 eV on average and 0.16 at most with the holes twice as far apart, at the same coverage (21 holes, in PBEsol); by 0.03 eV on average and 0.10 at most with a thicker slab (9 holes, in PBEsol); by 0.01 eV on average and 0.08 at most with a finer k-mesh (15 holes, in PBEsol); by 0.03 eV on average and 0.13 at most with a cutoff of 600 eV and exact projectors (9 holes, in r²SCAN). Between our thin slabs of one compound, the distance of the substrate's own lines from each other varies by up to about 0.4 eV (0.7 in SrTiO₃). No shift of a surface species from a free molecule was checked against measurements, and such a one also has the error of the face's vacuum level. The lines are for this coverage, and include the field of the species in the other cells. In three PBEsol tests outside metals, a quarter of the coverage moved a line by 0.14 to 0.37 eV, or 14 to 27% of the species' change to the vacuum level. A line also depends on its structure: bonds 0.02 Å shorter moved one molecule's Hf 4f by 0.22 eV.", "substrate": {"about": "Its own lines are of a hole on one atom near the clean slab's middle, which is only 4 Å under its outermost atoms, moved by their initial-state shifts to the mean of that element's atoms there.", "binding_energy_eV": {"Zr 3d5/2": {"r²SCAN": 186.73, "HSE06": 186.76, "PBEsol": 186.43}, "O 1s": {"r²SCAN": 535.15, "HSE06": 535.18, "PBEsol": 535.34}}, "standard_deviation_of_those_atoms'_levels_in_r²SCAN_eV": {"Zr": 0.09, "O": 0.29}, "electronic_permittivity_in_the_slab's_middle_in_r²SCAN": 4.9, "change_of_the_vacuum_level_from_the_clean_face's_in_r²SCAN_eV": -0.06}, "lines": [{"line": "Cl 2p3/2", "atom": "Cl1", "which_is": "Cl in ClF, bonded to F, and to O of the surface", "atoms_like_it_with_itself": 1, "bond_lengths_ang": {"F": [1.73], "surface O": [1.5]}, "height_over_the_clean_face's_outermost_heavy_atom_ang": 1.7, "binding_energy_eV": {"r²SCAN": null, "HSE06": null, "PBEsol": null}}, {"line": "F 1s", "atom": "F2", "which_is": "F, bonded to 2 Zr of the surface", "atoms_like_it_with_itself": 1, "bond_lengths_ang": {"surface Zr": [2.08, 2.24]}, "height_over_the_clean_face's_outermost_heavy_atom_ang": 0.0, "binding_energy_eV": {"r²SCAN": 689.62, "HSE06": 689.59, "PBEsol": 689.63}, "shifts": [{"from": "free ClF3's F bonded to Cl (the mean of 3 such atoms, at 693.16 eV in r²SCAN, which lie from 692.35 to 694.77)", "eV": {"r²SCAN": -3.54, "HSE06": -3.52, "PBEsol": -3.54}, "initial-state_part_in_r²SCAN_eV": -2.2, "final-state_part_in_r²SCAN_eV": -1.34}], "in_r²SCAN": {"bader_charge_without_and_with_the_hole_e": [-0.77, -0.02], "species'_gain_of_bader_electrons_with_the_hole": 0.21, "correction_for_the_hole's_images_already_included_eV": 2.23}}, {"line": "F 1s", "atom": "F3", "which_is": "F, bonded to Zr of the surface", "atoms_like_it_with_itself": 1, "bond_lengths_ang": {"surface Zr": [1.95]}, "height_over_the_clean_face's_outermost_heavy_atom_ang": 1.1, "binding_energy_eV": {"r²SCAN": 688.68, "HSE06": 688.66, "PBEsol": 688.75}, "shifts": [{"from": "free ClF3's F bonded to Cl (the mean of 3 such atoms, at 693.16 eV in r²SCAN, which lie from 692.35 to 694.77)", "eV": {"r²SCAN": -4.48, "HSE06": -4.45, "PBEsol": -4.42}, "initial-state_part_in_r²SCAN_eV": -3.13, "final-state_part_in_r²SCAN_eV": -1.35}], "in_r²SCAN": {"bader_charge_without_and_with_the_hole_e": [-0.72, 0.02], "species'_gain_of_bader_electrons_with_the_hole": 0.3, "correction_for_the_hole's_images_already_included_eV": 2.38}}, {"line": "F 1s", "atom": "F4", "which_is": "F in ClF, bonded to Cl, and to Zr of the surface", "atoms_like_it_with_itself": 1, "bond_lengths_ang": {"Cl": [1.73], "surface Zr": [2.54]}, "height_over_the_clean_face's_outermost_heavy_atom_ang": 1.3, "binding_energy_eV": {"r²SCAN": null, "HSE06": null, "PBEsol": null}}, {"line": "Zr 3d5/2", "atom": "Zr5", "which_is": "surface Zr bonded to 5 O, and to 2 F of the species", "atoms_like_it_with_itself": 1, "bond_lengths_ang": {"O": [2.1, 2.16, 2.18, 2.2, 2.31], "species F": [1.95, 2.24]}, "height_over_the_clean_face's_outermost_heavy_atom_ang": -0.8, "binding_energy_eV": {"r²SCAN": 186.94, "HSE06": 187.01, "PBEsol": 186.62}, "shifts": [{"from": "the substrate's own line", "eV": {"r²SCAN": 0.21, "HSE06": 0.24, "PBEsol": 0.2}, "initial-state_part_in_r²SCAN_eV": -0.07, "final-state_part_in_r²SCAN_eV": 0.28}], "in_r²SCAN": {"bader_charge_without_and_with_the_hole_e": [2.72, 2.8], "correction_for_the_hole's_images_already_included_eV": 2.17}}, {"line": "O 1s", "atom": "O6", "which_is": "surface O bonded to Zr, and to Cl of the species", "atoms_like_it_with_itself": 1, "bond_lengths_ang": {"Zr": [2.43], "species Cl": [1.5]}, "height_over_the_clean_face's_outermost_heavy_atom_ang": 1.0, "binding_energy_eV": {"r²SCAN": null, "HSE06": null, "PBEsol": null}}, {"line": "Zr 3d5/2", "atom": "Zr7", "which_is": "surface Zr bonded to 6 O, and to F of the species", "atoms_like_it_with_itself": 2, "bond_lengths_ang": {"O": [2.08, 2.11, 2.15, 2.19, 2.19, 2.23], "species F": [2.08]}, "height_over_the_clean_face's_outermost_heavy_atom_ang": -1.6, "binding_energy_eV": {"r²SCAN": 186.79, "HSE06": 186.84, "PBEsol": 186.47}, "shifts": [{"from": "the substrate's own line", "eV": {"r²SCAN": 0.06, "HSE06": 0.08, "PBEsol": 0.05}, "initial-state_part_in_r²SCAN_eV": -0.1, "final-state_part_in_r²SCAN_eV": 0.16}], "in_r²SCAN": {"bader_charge_without_and_with_the_hole_e": [2.67, 2.74], "range_of_the_like_atoms'_initial-state_shifts_from_this_one_eV": [0.0, 0.16], "correction_for_the_hole's_images_already_included_eV": 2.1}}, {"line": "Zr 3d5/2", "atom": "Zr8", "which_is": "surface Zr bonded to 7 O", "atoms_like_it_with_itself": 1, "bond_lengths_ang": {"O": "2.08 to 2.43"}, "height_over_the_clean_face's_outermost_heavy_atom_ang": -1.4, "binding_energy_eV": {"r²SCAN": 186.77, "HSE06": 186.84, "PBEsol": 186.45}, "shifts": [{"from": "the substrate's own line", "eV": {"r²SCAN": 0.04, "HSE06": 0.07, "PBEsol": 0.02}, "initial-state_part_in_r²SCAN_eV": -0.02, "final-state_part_in_r²SCAN_eV": 0.06}], "in_r²SCAN": {"bader_charge_without_and_with_the_hole_e": [2.64, 2.68], "correction_for_the_hole's_images_already_included_eV": 2.13}}], "agreement_of_the_functionals": {"shifts_whose_sign_they_agree_on": 3, "shifts_whose_sign_they_disagree_on": 0, "other_shifts_within_0.1_eV_of_zero_in_one_or_more": 2, "their_mean_span": "0.04 eV, or 3% of the shifts' mean size"}, "clean_face's_top_atoms'_binding_energies_in_r²SCAN_eV": ["O bonded to 2 Zr, 0.0 Å deep: 534.21", "Zr bonded to 6 O, 1.4 Å deep: 186.75", "O bonded to 3 Zr, 0.4 Å deep: 534.88", "Zr bonded to 7 O, 1.4 Å deep: 186.50", "O bonded to 4 Zr, 2.1 Å deep: 535.05", "O bonded to 3 Zr, 0.9 Å deep: 534.73", "O bonded to 3 Zr, 2.5 Å deep: 534.99"], "structure": {"about": "In Å, with z along the outward normal. The atoms with lines are numbered, and the rest of the species and the slab's nearest atoms follow.", "cell_ang": [[11.97, 0.0, 0.0], [-4.981, 11.115, 0.0], [0.0, 0.0, 21.0]], "atoms": ["Cl1 0.00 0.00 0.00", "F2 0.09 -2.90 -1.66", "F3 -2.08 -2.05 -0.53", "F4 -1.07 1.31 -0.37", "Zr5 -1.81 -2.03 -2.46", "O6 1.34 0.27 -0.64", "Zr7 1.02 -3.87 -3.25", "Zr8 1.54 0.11 -3.05", "O -0.23 -5.45 -2.71", "O -0.43 -0.45 -2.71", "O 2.82 -3.91 -2.14", "O 2.76 1.69 -3.80", "O 1.96 -1.89 -3.63", "O 3.48 -0.31 -2.26", "O -0.76 -3.00 -4.08", "O 0.39 1.92 -2.87", "O 1.16 0.05 -5.19", "O -3.54 -2.01 -3.78", "O 1.31 -3.75 -5.41", "O 2.09 -5.69 -3.85", "O -2.87 -0.12 -2.21", "O -2.90 -4.06 -2.27", "Zr -1.65 1.39 -2.84", "O 2.73 -7.65 -2.22", "Zr 2.31 -1.78 -5.73", "Zr 0.87 -7.27 -3.10", "Zr 4.03 -2.34 -2.84", "Zr 2.47 1.67 -5.96", "Zr 1.81 -5.75 -6.00", "Zr -4.78 -3.60 -3.10", "Zr -0.78 -3.34 -6.13", "Zr 1.62 3.59 -3.11"]}, "run_times": ["the ground state of a slab in VASP, in PBEsol and then r²SCAN and then HSE06, with its answer to a field (112 atoms): 2,103 s on 16 vCPUs (AMD EPYC).", "a core hole of a slab in VASP, in PBEsol and then r²SCAN and then HSE06, 8 runs (112 atoms): 1,188 to 2,902 s each on 16 vCPUs (AMD EPYC, Intel Xeon).", "a core hole of a slab in VASP, in r²SCAN and then HSE06, 2 runs (112 atoms): 2,650 to 2,657 s each on 16 vCPUs (AMD EPYC)."]}